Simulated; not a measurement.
{"step": "CH3CH(CH3)OH* → CH3CH(CH2)OH* + H*", "covered_by": "PhMe*, 2 in the cell, or 1.1 a nm²", "abbreviations": {"PhMe": "toluene, C7H8"}, "face": "Mo(110)", "about": "Part of a network of reactions for the thermal atomic layer deposition of Mo on itself. The slab was cut from the crystal at rev-vdW-DF2's lattice (a = 3.149 Å), and is 6.7 Å thick, with its lowest 50% of atoms held. In rev-vdW-DF2's tests of this slab with Cl, CO and an adatom, a finer k-mesh than the energies' moved an energy of adsorption by up to 0.03 eV (1.5%), a wider cell (where the site was the same) by 0.02 eV (0.8%), and more held layers by 0.02 eV (0.9%), where the percentages are of those energies' mean size. ", "method": "Plane-wave PAW DFT in our DFT code. rev-vdW-DF2 made the structures and vibrations, from starts that learned potentials proposed, and r²SCAN+rVV10, optB88-vdW and RPBE are single points on those structures. optB88-vdW is close kin to rev-vdW-DF2, so their agreement shows little. RPBE has no dispersion, so it binds large fragments too weakly, to the slab and to each other. A star marks what is adsorbed. Energies are electronic, with no zero-point energy unless they say so. PET-MAD ran with D3 dispersion. The slab is Mo100, with its lowest 50 atoms held, in a cell of 1.75 nm² by 25 Å, with a dipole correction. Its k-mesh is 2×2 shifted for structures and 3×3 for energies, which are extrapolated from a Gaussian smearing of 0.2 eV. Each energy had a search for lower electronic states. rev-vdW-DF2's also tested for a magnet, and the other methods have spin only where it found one. In a bond or a structure the slab's atoms are marked (s) and the layer's (l), and z is from the slab's highest atom under the layer alone. Atoms count as bonded within 1.22 times the sum of their covalent radii plus 0.1 Å, and hollows of different stacking aren't told apart. Wavenumbers are with the slab held still, so by the reduced mass the stretch of a bond to one of its atoms is too low, by up to about half where that atom is much the lighter. The layer is held still too, so the stretch of a heavy atom's bond to one of its light atoms can be several times too low. The layer's copies are spectators, and whatever the equation names is added to them. Every structure has that same count, which stay whole on the slab but are arranged anew, and its energy is taken against the layer alone, as its own search arranged it, which needn't be the lowest way. What is added can squeeze the spectators into the rest of a small cell, which can cost more than on a wide face at this coverage. Only a metal atom that is added, bare or in a complex, may bond to spectators, and not if one of its ligands is their like. Any other bond to one counts as another species, and so as another step. Whether such a layer would form, or last at a process's temperature, isn't tested here. Each reactant and product is at its lowest found, in a cell of its own with the whole layer.", "the_layer_alone_in_rev-vdW-DF2": {"copies_by_their_bonds": {"C to 1 Mo (×3); C to 2 Mo (×2); C to 3 Mo": 2}}, "search": "The learned potential PET-MAD began 18 scans and 40 guesses with the bonds half made, tried tops in 112 further arrangements of the spectators, and refined the lowest. DFT tried 3 of its lowest paths, and a lower one may exist. Moves between sites, of the spectators too, are taken to be faster than the step.", "known_errors": ["Against 15 barriers of small molecules on Ru, Rh, Ir and NiAl, derived from measurements (three are those of functionals that match molecular beams, one of them RPBE), the mean absolute error was 0.41 eV (46% of the mean size) in rev-vdW-DF2, 0.50 (55%) in r²SCAN+rVV10, 0.35 (39%) in optB88-vdW and 0.16 (18%) in RPBE. On average rev-vdW-DF2 put the 7 from the gas 0.56 eV (77%) too low, the 5 splittings on the surface 0.29 eV (31%) too low and the 3 recombinations 0.28 eV (22%) too high. In rev-vdW-DF2, 29 differences between them of over 0.2 eV (0.87 on average) were 58% off, and 86% had the right sign. So rev-vdW-DF2 missed our pass mark (0.2 eV and 25%, with differences under 50% off and 85% right in sign). RPBE met it. Trends between faces are barely tested. No measured case had a halogen, a precursor or a large ligand, or was on Mo or a silicide.", "That check is of clean faces. Among spectators only two values were checked, water's binding among O on Ru and CO's barrier to burning among O on Rh (with 0.44 of a layer, against the measured 0.5), and the mean absolute error was 0.18 eV (20% of the mean size) in rev-vdW-DF2, 0.33 (37%) in r²SCAN+rVV10, 0.18 (21%) in optB88-vdW and 0.27 (30%) in RPBE. These are too few for a pass.", "A lower arrangement may exist. A fragment that is no step's reactant has seldom had such a start.", "Of 161 random states and tops on covered faces, a search twice as long from another seed found one lower by over 0.1 eV for 29 (18%), by 1.12 eV at most, and only a higher one for 25. It found one for 1 of the 2 that had none.", "In 14 random cases with no spin in the narrower cells, VASP's r²SCAN+rVV10 gave the saddles' heights over their two ends within 0.008 eV of this program's on average (1.0% of their mean size), and 0.04 eV at worst."], "outcome": "The top is a saddle that was converged on DFT's forces, with a negative curvature along its mode. DFT relaxations from its two sides gave the structures before and after it. Those could stop at 0.05 eV/Å, so either may be a shelf and no true minimum.", "top_above_the_reactants_eV": {"covered": {"rev-vdW-DF2": 0.76, "r²SCAN+rVV10": 0.78, "optB88-vdW": 0.83, "RPBE": 1.02, "range": "0.26 eV, 31% of their mean size (0.07 eV without RPBE)"}, "clean": {"rev-vdW-DF2": 0.69, "r²SCAN+rVV10": 0.69, "optB88-vdW": 0.77, "RPBE": 0.97}}, "top_above_the_free_molecule_eV": {"covered": {"rev-vdW-DF2": -0.14, "r²SCAN+rVV10": -0.24, "optB88-vdW": -0.16, "RPBE": 0.96, "range": "1.20 eV, 320% of their mean size (0.10 eV without RPBE)", "signs": "differ, but only by RPBE's"}, "clean": {"rev-vdW-DF2": -0.34, "r²SCAN+rVV10": -0.5, "optB88-vdW": -0.31, "RPBE": 0.84}}, "rise_of_the_top_from_the_clean_face_eV": {"rev-vdW-DF2": 0.2, "r²SCAN+rVV10": 0.26, "optB88-vdW": 0.15, "RPBE": 0.12, "range": "0.14 eV, 77% of their mean size (0.11 eV without RPBE)", "signs": "agree"}, "rates": {"about": "By transition-state theory, at kT/h over the highest in free energy of the top and the two sides, with no tunnelling, diffusion or count of equivalent paths. Where two fragments meet, a constant is per site, and is to be multiplied by both coverages. The adsorbate's atoms vibrate harmonically on a rigid slab, with imaginary modes and those under 50 cm⁻¹ raised to that, which understates the entropy of what is loosely bound. They leave out the layer's own vibrations and the entropy of its arrangements. The products apart have no energy here, so no rise to them is counted.", "°C": [200, 300, 400], "forward": {"rev-vdW-DF2_zero_point_change_to_the_top_eV": -0.16, "rev-vdW-DF2_prefactor_over_the_top_at_300_°C_per_s": "1.1e+12", "log10_rate_constant_per_s": {"rev-vdW-DF2": [5.6, 6.7, 7.6], "r²SCAN+rVV10": [5.4, 6.6, 7.5], "optB88-vdW": [4.9, 6.2, 7.1], "RPBE": [2.8, 4.5, 5.7], "range": [2.8, 2.2, 1.9], "range_without_RPBE": [0.7, 0.5, 0.5]}}, "from_the_gas": {"about": "Of an ideal gas that is trapped at every collision, and then either leaves or takes this step, on 15 sites a nm². It assumes a free way to where the path begins, which may be a ready hole in the layer, so the real chance may be orders of magnitude lower.", "collisions_per_site_and_s_at_10_Pa": [10000.0, 9500.0, 8700.0], "log10_chance_per_collision_if_the_way_in_is_free": {"rev-vdW-DF2": [-1.9, -2.3, -2.5], "r²SCAN+rVV10": [-0.9, -1.4, -1.8], "optB88-vdW": [-1.7, -2.1, -2.4], "RPBE": [-13.7, -12.0, -10.8], "range": [12.8, 10.6, 9.0], "range_without_RPBE": [1.0, 0.9, 0.7]}}}, "in_rev-vdW-DF2": {"apart": {"CH3CH(CH3)OH*": "O to 1 Mo", "H*": "H to 3 Mo"}, "along_the_path": {"before": {"eV_against_the_top_on_the_structures_mesh": -0.66, "parting_C7–H8_Å": 1.1, "bonded": "O to 1 Mo"}, "top": {"eV_against_the_top_on_the_structures_mesh": 0.0, "parting_C7–H8_Å": 1.5, "bonded": "C to 1 Mo; H to 2 Mo; O to 1 Mo"}, "after": {"eV_against_the_top_on_the_structures_mesh": -1.23, "parting_C7–H8_Å": 2.97, "bonded": "C to 2 Mo; H to 3 Mo; H to 1 Mo; O to 2 Mo"}}, "at_the_top": {"bonds_to_the_slab_Å": {"C7–Mo(s)": [2.42], "H8–Mo(s)": [1.83, 2.17], "O11–Mo(s)": [2.27]}, "own_bonds_Å": {"C1–C5": 1.52, "C5–C7": 1.51, "C5–O11": 1.47}, "bader_charge_e": -0.41, "bader_charges_e": {"C1": 0.02, "C5": 0.44, "C7": -0.22, "O11": -1.09}, "work_function_eV": {"the_layer_alone": 3.99, "with_it": 3.57}, "wavenumbers_cm-1": "1070i 42 86 131 168 194 219 247 404 436 449 467 519 747 799 895 943 1004 1037 1103 1132 1220 1292 1332 1358 1373 1437 1438 1635 2887 2900 2936 2962 3006 3019 3461", "to_the_nearest_spectators_Å": ["H6–H(l) 2.39", "H6–H(l) 2.50"], "structure_Å": "C1 0.00 0.00 4.44; H2 0.26 0.87 5.05; H3 0.58 -0.86 4.80; H4 -1.07 -0.20 4.58; C5 0.31 0.28 2.98; H6 1.40 0.43 2.84; C7 -0.44 1.46 2.39; H8 0.50 1.95 1.34; H9 -1.53 1.29 2.43; H10 -0.23 2.36 2.99; O11 0.06 -0.94 2.20; H12 -0.85 -1.26 2.35; Mo(s) -0.70 1.65 0.00; Mo(s) 2.03 1.64 -0.17; Mo(s) 0.22 -0.98 -0.07; H(l) 2.99 2.17 2.44; H(l) 2.80 -1.62 2.57"}}, "notes": ["Some of the clean face's values are from a cell of another width."], "doubts": ["The barrier to getting through the layer from the gas has no estimate here, and may be what limits this step."], "run_times": ["a search for a fragment's layers with the learned potential PET-MAD (175 atoms): 1,630 s on 16 vCPUs (AMD EPYC).", "anneals by molecular dynamics, and relaxations with a learned potential, and not DFT (130 atoms): 56 s on one shared H100.", "relaxations with a learned potential, and not DFT (130 atoms): 2 s on one shared H100.", "rev-vdW-DF2 relaxation of a slab in our DFT code, 4 runs (130 atoms): 280 to 447 s each on 16 vCPUs (AMD EPYC).", "rev-vdW-DF2 single point on a slab in our DFT code, with a search for lower electronic states, 3 runs (130 to 142 atoms): 67 to 724 s each on 16 vCPUs (AMD EPYC).", "a search for a fragment's poses with the learned potential PET-MAD (112 atoms): 596 s on 16 vCPUs (AMD EPYC).", "a search for a step's saddles with the learned potential PET-MAD, 2 runs (112 to 142 atoms): 907 to 3,184 s each on 16 vCPUs (Intel Xeon).", "a search for a fragment's poses among spectators with the learned potential PET-MAD (142 atoms): 510 s on 16 vCPUs (Intel Xeon).", "rev-vdW-DF2 search for a saddle and its ends in our DFT code, with the learned potential PET-MAD choosing the steps (142 atoms): 3,456 s on 16 vCPUs (Intel Xeon).", "r²SCAN+rVV10 single point on a slab in our DFT code, with a search for lower electronic states, 2 runs (130 to 142 atoms): 367 to 863 s each on 16 vCPUs (AMD EPYC, Intel Xeon).", "optB88-vdW single point on a slab in our DFT code, with a search for lower electronic states, 2 runs (130 to 142 atoms): 108 to 136 s each on 16 vCPUs (AMD EPYC).", "RPBE single point on a slab in our DFT code, with a search for lower electronic states, 2 runs (130 to 142 atoms): 111 to 120 s each on 16 vCPUs (AMD EPYC, Intel Xeon).", "rev-vdW-DF2 force constants of an adsorbate by finite differences in our DFT code, 2 runs (142 atoms): 1,379 to 1,749 s each on 16 vCPUs (AMD EPYC)."]}